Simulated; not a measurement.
{"formula": "LaIrGeO", "space_group": "P4/nmm", "property": "optical response and colour of a metal", "method": {"name": "r²SCAN", "program": "dft", "known_error": "In our tests on 21 metals, its reflectance near 633 nm missed the measured one by 4 percentage points in the median, but by 19 to 28 in copper, TiN and AuAl₂, and in an earlier test by 38 in VN."}, "notes": ["The spectrum is that of independent particles, without local fields or spin–orbit coupling. The free electrons' damping isn't calculated, but taken as 0.1 eV. The transitions between bands are smeared by 0.1 eV, and their lifetimes, which would smooth peaks and dips, are left out.", "A reflectance is a flat surface's at normal incidence, and the colour is that of its mirror reflection in daylight. They and ε are means over polarisations. The film is free-standing and has that mean ε, and the sunlight is AM1.5G. The sphere is far smaller than the wavelength, and a value for a range is a mean over photon energy.", "r²SCAN misplaces the f levels of La, so the transitions from or to them are unreliable.", "The lowest plasmon is taken as the first energy at which ε₁ rises through zero with an ε₂ under 2, or under 5 if that zero is sharp. The strongest peak of energy loss can lie far higher."], "values": {"unscreened_plasma_energy_of_free_electrons_eV": 2.59, "least_unscreened_plasma_energy_over_polarisations_eV": 0.72, "polarisation_of_plasmon_and_onset": "across c", "lowest_plasmon_eV": 0.73, "interband_onset_eV": null, "width_of_clear_window_above_plasmon_eV": 0.08, "reflectance_percent": {"450 nm": 38, "550 nm": 43, "633 nm": 47, "650 nm": 46}, "permittivity_at_633_nm": {"ε1": 14, "ε2": 19}, "interband_ε2": {"0.5 eV": 0.07, "0.75 eV": 0.19, "1 eV": 4.5, "1.25 eV": 6.2, "1.5 eV": 6.5, "2 eV": 19, "3 eV": 9.1, "5 eV": 5.4}, "colour_CIELAB": {"L*": 73, "a*": 0, "b*": 7, "C*": 7}, "sunlight_absorbed_by_an_opaque_piece_percent": 60, "daylight_through_a_10_nm_film_percent": 27, "width_of_hyperbolic_range_eV": 0.38, "absorption_of_a_small_sphere_in_water_um2_per_um3": {"400 to 700 nm": 15, "700 to 1350 nm": 2.8}, "mean_interband_ε2_from_800_to_2500_nm": 3.7}, "structure": {"origin_choice": 2, "cell": {"a": 4.121, "c": 8.703}, "sites": [["La", "2c", 0.25, 0.25, 0.3625], ["Ir", "2a", 0.75, 0.25, 0], ["Ge", "2c", 0.25, 0.25, 0.8471], ["O", "2b", 0.75, 0.25, 0.5]], "relaxed_in": "r²SCAN", "starting_structure": "a calculated one from the Alexandria database"}, "ground_state": {"method": "r²SCAN", "program": "dft", "energy_above_hull_meV_per_atom": 0, "magnetic_order": "none"}, "notes_on_the_results": {"notes": ["The free electrons' plasma energy is 2.59 eV (3.1 across c and 0.7 along c). The plasmon is given for light polarised across c, where the crystal conducts best. With the transitions between bands, the lowest plasmon lies at 0.73 eV, where that polarisation's ε₁ rises through zero and ε₂, with the free electrons' part, is 2.7. With such a loss a zero counts only if its width is under a fifth of its energy, and this one's width is 0.08 eV, which depends on the assumed damping. By axis, the lowest plasmons are: 0.73 eV across c and none under 8 eV (a zero at 0.21 eV is too damped) along c.", "Up to 8 eV, the mean ε₂ of the transitions between bands has local peaks of 20 at 2.0 eV, 6.8 at 5.3 eV and 7.6 at 6.2 eV. For light polarised across c, the ε₂ of the transitions between bands is already over 1 at 0.3 eV, the lowest energy that is looked at, so no onset is given. But it falls under 1 higher up. Counting only energies below 5 eV, it stays there longest from 0.36 eV, and that stretch ends at 0.81 eV. It stays under 1 from the plasmon up to 0.81 eV, which is a clear window of 0.08 eV, less than the transitions are smeared by.", "Between 0.5 and 5 eV, a small sphere of it in water absorbs with its most prominent peak at 0.68 eV, where its cross-section for each volume is 16 μm² per μm³ and ε is −3.4 + 3.1i for the polarisation that absorbs most. By 5 eV that cross-section has risen further, to 39. The sphere's plasmon needs ε₁ near −3.5 and a small ε₂.", "From 0.3 eV, the lowest energy that is looked at, to 0.68 eV the crystal is hyperbolic: ε₁ is negative for one polarisation and positive for another, and in both larger in size than ε₂. The loss matters least at 0.45 eV, where ε is −33 + 10i across c and 8.7 + 0.69i along c. Its upper end is set by the negative ε₁, and just beyond it ε is −2.7 + 3.0i across c."]}, "run_times": {"this_property": ["r²SCAN single point with independent-particle optics (8 atoms, 384 k-points, 192-point k-mesh for the optics, 128 bands, k·p interpolation between the k-points): 62 s on 4 vCPUs (AMD EPYC)."]}}